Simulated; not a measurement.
{"formula": "EuNiO3", "space_group": "Pnma", "property": "magnetic ground state among collinear orders", "method": {"name": "r²SCAN+U (U = 2.4 eV on Ni)", "program": "dft", "known_error": "On oxides and halides with a U in our tests, it told rightly whether a magnet has a net moment or is an antiferromagnet in 158 of 184, missed measured ordered moments by 0.3 μB on average, and gave an order to 10 of 11 that really have none. Its competing phases and elements may have used any of our builds. Put on one zero, their energies agreed within 0.13 meV per atom in nine of ten, but about one magnetic run in fifty ended in another state."}, "notes": ["The moments are spins alone, and a site's is that within a sphere whose radius is about 0.4 of its atom's shortest bond.", "A label such as O1 counts that element's sites, in the structure's order.", "The polarisation is averaged over about 0.1 eV.", "r²SCAN can make the volume of a compound of divalent Eu 5% too small. It also binds trivalent Eu too weakly, by about 0.6 eV for each Eu atom beyond its usual error, in our test against measurement."], "caution": "Some of these results are doubtful; see the notes after them.", "values": {"magnetic_order": "ferromagnetic", "kind_of_order_is_decided_in_this_method": true, "net_moment_μB_per_formula_unit": 7.0, "magnetisation_T": 1.5, "site_moments_μB": {"Eu": 6.01, "Ni": 1.16, "O1": -0.12, "O2": -0.14}, "spin_polarisation_at_fermi_level_percent": 100, "whole_band_gap_of_the_insulating_spin_eV": 2.85, "list_of_orders": [{"order": "parallel spins", "energy_meV_per_magnetic_atom": 0}, {"order": "spins opposed in none of the Ni–Ni pairs at 3.79 Å, all of the Eu–Eu pairs at 3.74 Å, half at 3.82 Å and half of the Eu–Ni pairs at 3.10 Å", "energy_meV_per_magnetic_atom": 16.0}, {"order": "spins opposed in none of the Ni–Ni pairs at 3.79 Å, none of the Eu–Eu pairs at 3.74 Å, half at 3.82 Å and half of the Eu–Ni pairs at 3.10 Å", "energy_meV_per_magnetic_atom": 16.1}, {"order": "Eu opposed to Ni (spins opposed in none of the Ni–Ni pairs at 3.79 Å, none of the Eu–Eu pairs at 3.74 Å, none at 3.82 Å and all of the Eu–Ni pairs at 3.10 Å)", "energy_meV_per_magnetic_atom": 25}, {"order": "spins opposed in all of the Ni–Ni pairs at 3.79 Å, all of the Eu–Eu pairs at 3.74 Å, all at 3.82 Å and half of the Eu–Ni pairs at 3.10 Å (0.7 μB on Ni)", "energy_meV_per_magnetic_atom": 195}]}, "structure": {"cell": {"a": 5.372, "b": 7.586, "c": 5.332}, "sites": [["Eu", "4c", 0.0433, 0.25, 0.4946], ["Ni", "4a", 0, 0, 0], ["O", "4c", 0.4876, 0.25, 0.5744], ["O", "8d", 0.2001, 0.537, 0.7007]], "relaxed_in": "r²SCAN+U (U = 2.4 eV on Ni)", "starting_structure": "a calculated one from the Materials Project"}, "ground_state": {"method": "r²SCAN+U", "program": "dft", "energy_above_hull_meV_per_atom": 0}, "notes_on_the_results": {"notes": ["By their coarse meshes of k-points, the list's energies can be several meV off.", "Learned potentials relaxed some other structures of this formula and put them higher, and DFT didn't calculate them, so one may still be lower.", "Its Eu has a moment of about 6 μB, which marks it as trivalent, or nearly so. The real trivalent ion has no moment in its ground state, since its orbital moment, which is left out here, cancels its spin. r²SCAN+U also puts its one empty majority-spin 4f level at or just above the Fermi level, which closes any real gap or makes it far too narrow.", "The pairs of Ni spins that O bridges at over 140° are Ni–O–Ni at 3.79 Å (152 to 156°).", "This is the lowest state found from 14 collinear starts. The list's distances and energies, per Eu or Ni atom, are from rougher runs with fewer k-points, on the structure relaxed from parallel spins. With the full k-points, and relaxed only where that promised a gain, the best other state (spins opposed in none of the Ni–Ni pairs at 3.79 Å, none of Eu–Eu at 3.74 Å, half at 3.82 Å and half of Eu–Ni at 3.10 Å) lies 16.0 meV per Eu or Ni atom higher. The list leaves out further states, from +51 up.", "The electrons with a U may settle in several states, and this is the lowest that a search found in this cell.", "It is a half-metal, with its gap in the minority spin. r²SCAN puts europium's filled 4f states too high, which often closes a gap, and then makes its magnetic order and spin polarisation unreliable. In that functional the crystal's electrons nearly fill whole bands, so the real one may well be a semiconductor."]}}